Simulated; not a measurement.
{"series": "Ions by the loss of I from SnMe₃₋ₙIₙ, in the gas", "what_changes": "the number of Me ligands that I replaces, n", "about": "These values are gathered from the members' own records, and the series may have further members that aren't given here. A pair of members is compared in the methods that have both. The methods disagree on it if two put it in opposite orders, each by more than any stated margin, and it's otherwise too close to tell if one is within that margin. Signs are counted likewise. A percentage is null where the mean size is within the margin. Agreement between methods doesn't show that they're right.", "quantities": [{"quantity": "the threshold at 0 K of dissociative attachment, with the electron on what is lost, in eV", "methods_and_checks": ["A threshold is the least energy that an electron has to bring for the parts at rest, with no barrier or resonance calculated, and a negative one means that the step gives out energy. Single points in PySCF, in a triple-zeta basis with diffuse functions (quadruple zeta for CCSD(T)), on ωB97X-D3(BJ) structures, with a shared spin–orbit shift and, unless the value is vertical, zero-point energy. A member may never have been made. Each ion has the lowest form that any start reached. Other isomers weren't searched for, and may lie lower. Thresholds of attachment aren't checked against measurements."], "members": [{"member": "e⁻ + SnMe2I → SnMe2 + I⁻", "ωB97M-V": -1.17, "PBE0-D3(BJ)": -1.0, "r²SCAN-D4": -0.98, "B2GP-PLYP-D3(BJ)": -1.05, "CCSD(T)": -1.19}, {"member": "e⁻ + SnMeI2 → SnMeI + I⁻", "ωB97M-V": -1.58, "PBE0-D3(BJ)": -1.41, "r²SCAN-D4": -1.39, "B2GP-PLYP-D3(BJ)": -1.47, "CCSD(T)": -1.6}, {"member": "e⁻ + SnI3 → SnI2 + I⁻", "ωB97M-V": -1.97, "PBE0-D3(BJ)": -1.82, "r²SCAN-D4": -1.83, "B2GP-PLYP-D3(BJ)": -1.88, "CCSD(T)": -1.99}], "agreement": {"margin": 0.05, "all methods": {"on_each_member's_sign": {"agree": 3, "disagree": 0}, "on_each_pair's_order": {"agree": 3, "disagree": 0}}, "PBE0-D3(BJ) against ωB97M-V": {"on_each_member's_sign": {"agree": 3, "disagree": 0}, "on_each_pair's_order": {"agree": 3, "disagree": 0}, "mean_difference": 0.163, "mean_absolute_difference_as_percent_of_the_mean_size": 10.4, "mean_absolute_difference_in_changes_between_members_as_percent_of_their_mean_size": 2.5}, "r²SCAN-D4 against ωB97M-V": {"on_each_member's_sign": {"agree": 3, "disagree": 0}, "on_each_pair's_order": {"agree": 3, "disagree": 0}, "mean_difference": 0.173, "mean_absolute_difference_as_percent_of_the_mean_size": 11.0, "mean_absolute_difference_in_changes_between_members_as_percent_of_their_mean_size": 6.3}, "B2GP-PLYP-D3(BJ) against ωB97M-V": {"on_each_member's_sign": {"agree": 3, "disagree": 0}, "on_each_pair's_order": {"agree": 3, "disagree": 0}, "mean_difference": 0.107, "mean_absolute_difference_as_percent_of_the_mean_size": 6.8, "mean_absolute_difference_in_changes_between_members_as_percent_of_their_mean_size": 3.7}, "CCSD(T) against ωB97M-V": {"on_each_member's_sign": {"agree": 3, "disagree": 0}, "on_each_pair's_order": {"agree": 3, "disagree": 0}, "mean_difference": -0.02, "mean_absolute_difference_as_percent_of_the_mean_size": 1.3, "mean_absolute_difference_in_changes_between_members_as_percent_of_their_mean_size": 0.0}}}, {"quantity": "the threshold at 0 K of dissociative ionisation, in eV", "methods_and_checks": ["A threshold is the least energy that an electron has to bring for the parts at rest, with no barrier or resonance calculated, and a negative one means that the step gives out energy. Single points in PySCF, in a triple-zeta basis with diffuse functions (quadruple zeta for CCSD(T)), on ωB97X-D3(BJ) structures, with a shared spin–orbit shift and, unless the value is vertical, zero-point energy. A member may never have been made. Each ion has the lowest form that any start reached. Other isomers weren't searched for, and may lie lower. The check that follows covers only the members that are marked as within it. On 16 measured thresholds of dissociative ionisation (of halomethanes, three hydrides and three carbonyls), ωB97M-V is off by a mean of 0.25 eV (2.1%), which passes the limit of 3% that was set beforehand, as do its trends."], "members": [{"member": "e⁻ + SnMe2I → SnMe2⁺ + I + 2 e⁻", "ωB97M-V": 9.41, "PBE0-D3(BJ)": 9.54, "r²SCAN-D4": 9.58, "B2GP-PLYP-D3(BJ)": 9.52, "CCSD(T)": 9.51}, {"member": "e⁻ + SnMeI2 → SnMeI⁺ + I + 2 e⁻", "ωB97M-V": 9.62, "PBE0-D3(BJ)": 9.7, "r²SCAN-D4": 9.7, "B2GP-PLYP-D3(BJ)": 9.66, "CCSD(T)": 9.64}, {"member": "e⁻ + SnI3 → SnI2⁺ (rearranged) + I + 2 e⁻", "note": "SnI2⁺ has 1 new I–I contact at a bonding distance (3.15 Å). So this value isn't comparable with an intact ion's.", "ωB97M-V": 9.7, "PBE0-D3(BJ)": 9.78, "r²SCAN-D4": 9.83, "B2GP-PLYP-D3(BJ)": 9.68, "CCSD(T)": 9.7}], "agreement": {"margin": 0.05, "all methods": {"on_each_member's_sign": {"agree": 3, "disagree": 0}, "on_each_pair's_order": {"agree": 2, "disagree": 0, "too_close_to_tell": 1}}, "PBE0-D3(BJ) against ωB97M-V": {"on_each_member's_sign": {"agree": 3, "disagree": 0}, "on_each_pair's_order": {"agree": 3, "disagree": 0}, "mean_difference": 0.0967, "mean_absolute_difference_as_percent_of_the_mean_size": 1.0, "mean_absolute_difference_in_changes_between_members_as_percent_of_their_mean_size": 17.2}, "r²SCAN-D4 against ωB97M-V": {"on_each_member's_sign": {"agree": 3, "disagree": 0}, "on_each_pair's_order": {"agree": 3, "disagree": 0}, "mean_difference": 0.127, "mean_absolute_difference_as_percent_of_the_mean_size": 1.3, "mean_absolute_difference_in_changes_between_members_as_percent_of_their_mean_size": 31.0}, "B2GP-PLYP-D3(BJ) against ωB97M-V": {"on_each_member's_sign": {"agree": 3, "disagree": 0}, "on_each_pair's_order": {"agree": 2, "disagree": 0, "too_close_to_tell": 1}, "mean_difference": 0.0433, "mean_absolute_difference_as_percent_of_the_mean_size": 0.6, "mean_absolute_difference_in_changes_between_members_as_percent_of_their_mean_size": 44.8}, "CCSD(T) against ωB97M-V": {"on_each_member's_sign": {"agree": 3, "disagree": 0}, "on_each_pair's_order": {"agree": 3, "disagree": 0}, "mean_difference": 0.04, "mean_absolute_difference_as_percent_of_the_mean_size": 0.4, "mean_absolute_difference_in_changes_between_members_as_percent_of_their_mean_size": 34.5}}}, {"quantity": "the threshold at 0 K of dissociative attachment, with the electron on what remains, in eV", "methods_and_checks": ["A threshold is the least energy that an electron has to bring for the parts at rest, with no barrier or resonance calculated, and a negative one means that the step gives out energy. Single points in PySCF, in a triple-zeta basis with diffuse functions (quadruple zeta for CCSD(T)), on ωB97X-D3(BJ) structures, with a shared spin–orbit shift and, unless the value is vertical, zero-point energy. A member may never have been made. Each ion has the lowest form that any start reached. Other isomers weren't searched for, and may lie lower. Thresholds of attachment aren't checked against measurements."], "members": [{"member": "e⁻ + SnMe2I → SnMe2⁻ + I", "ωB97M-V": 1.04, "PBE0-D3(BJ)": 1.19, "r²SCAN-D4": 1.14, "B2GP-PLYP-D3(BJ)": 1.15, "CCSD(T)": 0.99}, {"member": "e⁻ + SnMeI2 → SnMeI⁻ + I", "ωB97M-V": -0.04, "PBE0-D3(BJ)": 0.16, "r²SCAN-D4": 0.14, "B2GP-PLYP-D3(BJ)": 0.11, "CCSD(T)": -0.05}, {"member": "e⁻ + SnI3 → SnI2⁻ + I", "ωB97M-V": -0.99, "PBE0-D3(BJ)": -0.76, "r²SCAN-D4": -0.77, "B2GP-PLYP-D3(BJ)": -0.81, "CCSD(T)": -0.96}], "agreement": {"margin": 0.05, "all methods": {"on_each_member's_sign": {"agree": 2, "disagree": 0, "too_close_to_tell": 1}, "on_each_pair's_order": {"agree": 3, "disagree": 0}}, "PBE0-D3(BJ) against ωB97M-V": {"on_each_member's_sign": {"agree": 2, "disagree": 0, "too_close_to_tell": 1}, "on_each_pair's_order": {"agree": 3, "disagree": 0}, "mean_difference": 0.193, "mean_absolute_difference_as_percent_of_the_mean_size": 28.0, "mean_absolute_difference_in_changes_between_members_as_percent_of_their_mean_size": 3.9}, "r²SCAN-D4 against ωB97M-V": {"on_each_member's_sign": {"agree": 2, "disagree": 0, "too_close_to_tell": 1}, "on_each_pair's_order": {"agree": 3, "disagree": 0}, "mean_difference": 0.167, "mean_absolute_difference_as_percent_of_the_mean_size": 24.2, "mean_absolute_difference_in_changes_between_members_as_percent_of_their_mean_size": 5.9}, "B2GP-PLYP-D3(BJ) against ωB97M-V": {"on_each_member's_sign": {"agree": 2, "disagree": 0, "too_close_to_tell": 1}, "on_each_pair's_order": {"agree": 3, "disagree": 0}, "mean_difference": 0.147, "mean_absolute_difference_as_percent_of_the_mean_size": 21.3, "mean_absolute_difference_in_changes_between_members_as_percent_of_their_mean_size": 3.4}, "CCSD(T) against ωB97M-V": {"on_each_member's_sign": {"agree": 2, "disagree": 0, "too_close_to_tell": 1}, "on_each_pair's_order": {"agree": 3, "disagree": 0}, "mean_difference": -0.01, "mean_absolute_difference_as_percent_of_the_mean_size": 4.3, "mean_absolute_difference_in_changes_between_members_as_percent_of_their_mean_size": 3.9}}}]}